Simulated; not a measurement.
{"series": "A free film of a compound in the phase monoclinic (P2₁/c) with (-111) faces, 2 layers of cations thick, at its crystal's own lattice, with 4 × (O replaced by 2 F) on each face of the cell", "what_changes": "the compound", "about": "These values are gathered from the members' own records, and the series may have further members that aren't given here. A pair of members is compared in the methods that have both. The methods disagree on it if two put it in opposite orders, each by more than any stated margin, and it's otherwise too close to tell if one is within that margin. Signs are counted likewise. A percentage is null where the mean size is within the margin. Agreement between methods doesn't show that they're right.", "quantities": [{"quantity": "the mean surface energy of its two faces, against free HF and H2O at 0 K, in J/m²", "methods_and_checks": ["Single points, in VASP unless another code is named, on r²SCAN+rVV10 structures that the learned potential PET-MAD searched, at 0 K with static nuclei. One-shot HSE06 is HSE06's energy and levels on r²SCAN+rVV10's orbitals, without self-consistency. It hasn't been checked against measurements. A search with twice the effort, from another seed, found a lower form, by over 0.02 J/m², in 3 of 34 films with an ending or moved ions that keep their phase. The largest gain was 0.09 J/m², or 8% of their mean surface energy. The records give the forms so found, but a film with no such start may have missed as much."], "members": [{"member": "HfO2", "note": "It lies on another cut of the crystal than the one that breaks the fewest bonds, on which it ended higher or left its phase. Its cut leaves part of a rumpled layer on each face, so each of its layers here joins parts of two. Like films may lie on either cut, and a difference between them can be mainly due to that. The bare film that its change counts from lies on another cut of the crystal, so that change includes rearranging the film from one cut to the other. Its cut leaves two unlike faces.", "r²SCAN+rVV10": -1.101, "r²SCAN": -1.25, "PBEsol": -1.018, "LDA": -1.143, "one-shot HSE06": -1.079, "HSE06": -1.083}, {"member": "ZrO2", "note": "It lies on another cut of the crystal than the one that breaks the fewest bonds, on which it ended higher or left its phase. Its cut leaves part of a rumpled layer on each face, so each of its layers here joins parts of two. Like films may lie on either cut, and a difference between them can be mainly due to that. The bare film that its change counts from lies on another cut of the crystal, so that change includes rearranging the film from one cut to the other. Its cut leaves two unlike faces.", "r²SCAN+rVV10": -1.157, "r²SCAN": -1.293, "PBEsol": -1.071, "LDA": -1.189, "one-shot HSE06": -1.138, "HSE06": -1.146}, {"member": "Hf0.5Zr0.5O2", "note": "It lies on another cut of the crystal than the one that breaks the fewest bonds, on which it ended higher or left its phase. Its cut leaves part of a rumpled layer on each face, so each of its layers here joins parts of two. Like films may lie on either cut, and a difference between them can be mainly due to that. The bare film that its change counts from lies on another cut of the crystal, so that change includes rearranging the film from one cut to the other. Its cut leaves two unlike faces.", "r²SCAN+rVV10": -1.138, "r²SCAN": -1.281, "PBEsol": -1.054, "LDA": -1.174, "one-shot HSE06": -1.117, "HSE06": -1.123}], "agreement": {"margin": 0.02, "all methods": {"on_each_member's_sign": {"agree": 3, "disagree": 0}, "on_each_pair's_order": {"agree": 2, "disagree": 0, "too_close_to_tell": 1}}, "r²SCAN against r²SCAN+rVV10": {"on_each_member's_sign": {"agree": 3, "disagree": 0}, "on_each_pair's_order": {"agree": 2, "disagree": 0, "too_close_to_tell": 1}, "mean_difference": -0.143, "mean_absolute_difference_as_percent_of_the_mean_size": 12.6, "mean_absolute_difference_in_changes_between_members_as_percent_of_their_mean_size": 23.2}, "PBEsol against r²SCAN+rVV10": {"on_each_member's_sign": {"agree": 3, "disagree": 0}, "on_each_pair's_order": {"agree": 2, "disagree": 0, "too_close_to_tell": 1}, "mean_difference": 0.0843, "mean_absolute_difference_as_percent_of_the_mean_size": 7.4, "mean_absolute_difference_in_changes_between_members_as_percent_of_their_mean_size": 5.4}, "LDA against r²SCAN+rVV10": {"on_each_member's_sign": {"agree": 3, "disagree": 0}, "on_each_pair's_order": {"agree": 2, "disagree": 0, "too_close_to_tell": 1}, "mean_difference": -0.0367, "mean_absolute_difference_as_percent_of_the_mean_size": 3.2, "mean_absolute_difference_in_changes_between_members_as_percent_of_their_mean_size": 17.9}, "one-shot HSE06 against r²SCAN+rVV10": {"on_each_member's_sign": {"agree": 3, "disagree": 0}, "on_each_pair's_order": {"agree": 2, "disagree": 0, "too_close_to_tell": 1}, "mean_difference": 0.0207, "mean_absolute_difference_as_percent_of_the_mean_size": 1.8, "mean_absolute_difference_in_changes_between_members_as_percent_of_their_mean_size": 5.4}, "HSE06 against r²SCAN+rVV10": {"on_each_member's_sign": {"agree": 3, "disagree": 0}, "on_each_pair's_order": {"agree": 2, "disagree": 0, "too_close_to_tell": 1}, "mean_difference": 0.0147, "mean_absolute_difference_as_percent_of_the_mean_size": 1.3, "mean_absolute_difference_in_changes_between_members_as_percent_of_their_mean_size": 12.5}}}, {"quantity": "the film's energy over the compound's usual crystal, against free HF and H2O at 0 K, in meV per cation", "methods_and_checks": ["Single points, in VASP unless another code is named, on r²SCAN+rVV10 structures that the learned potential PET-MAD searched, at 0 K with static nuclei. One-shot HSE06 is HSE06's energy and levels on r²SCAN+rVV10's orbitals, without self-consistency. It hasn't been checked against measurements. A search with twice the effort, from another seed, found a lower form, by over 0.02 J/m², in 3 of 34 films with an ending or moved ions that keep their phase. The largest gain was 0.09 J/m², or 8% of their mean surface energy. The records give the forms so found, but a film with no such start may have missed as much."], "members": [{"member": "HfO2", "note": "It lies on another cut of the crystal than the one that breaks the fewest bonds, on which it ended higher or left its phase. Its cut leaves part of a rumpled layer on each face, so each of its layers here joins parts of two. Like films may lie on either cut, and a difference between them can be mainly due to that. The bare film that its change counts from lies on another cut of the crystal, so that change includes rearranging the film from one cut to the other. Its cut leaves two unlike faces.", "r²SCAN+rVV10": -748.3, "r²SCAN": -849.6, "PBEsol": -692.2, "LDA": -777.2, "one-shot HSE06": -733.3, "HSE06": -736.3}, {"member": "ZrO2", "note": "It lies on another cut of the crystal than the one that breaks the fewest bonds, on which it ended higher or left its phase. Its cut leaves part of a rumpled layer on each face, so each of its layers here joins parts of two. Like films may lie on either cut, and a difference between them can be mainly due to that. The bare film that its change counts from lies on another cut of the crystal, so that change includes rearranging the film from one cut to the other. Its cut leaves two unlike faces.", "r²SCAN+rVV10": -801.0, "r²SCAN": -895.3, "PBEsol": -741.6, "LDA": -823.5, "one-shot HSE06": -788.4, "HSE06": -793.5}, {"member": "Hf0.5Zr0.5O2", "note": "It lies on another cut of the crystal than the one that breaks the fewest bonds, on which it ended higher or left its phase. Its cut leaves part of a rumpled layer on each face, so each of its layers here joins parts of two. Like films may lie on either cut, and a difference between them can be mainly due to that. The bare film that its change counts from lies on another cut of the crystal, so that change includes rearranging the film from one cut to the other. Its cut leaves two unlike faces.", "r²SCAN+rVV10": -781.0, "r²SCAN": -878.7, "PBEsol": -723.0, "LDA": -805.2, "one-shot HSE06": -766.6, "HSE06": -770.6}], "agreement": {"margin": 3.0, "all methods": {"on_each_member's_sign": {"agree": 3, "disagree": 0}, "on_each_pair's_order": {"agree": 3, "disagree": 0}}, "r²SCAN against r²SCAN+rVV10": {"on_each_member's_sign": {"agree": 3, "disagree": 0}, "on_each_pair's_order": {"agree": 3, "disagree": 0}, "mean_difference": -97.8, "mean_absolute_difference_as_percent_of_the_mean_size": 12.6, "mean_absolute_difference_in_changes_between_members_as_percent_of_their_mean_size": 13.3}, "PBEsol against r²SCAN+rVV10": {"on_each_member's_sign": {"agree": 3, "disagree": 0}, "on_each_pair's_order": {"agree": 3, "disagree": 0}, "mean_difference": 57.8, "mean_absolute_difference_as_percent_of_the_mean_size": 7.4, "mean_absolute_difference_in_changes_between_members_as_percent_of_their_mean_size": 6.3}, "LDA against r²SCAN+rVV10": {"on_each_member's_sign": {"agree": 3, "disagree": 0}, "on_each_pair's_order": {"agree": 3, "disagree": 0}, "mean_difference": -25.2, "mean_absolute_difference_as_percent_of_the_mean_size": 3.2, "mean_absolute_difference_in_changes_between_members_as_percent_of_their_mean_size": 12.1}, "one-shot HSE06 against r²SCAN+rVV10": {"on_each_member's_sign": {"agree": 3, "disagree": 0}, "on_each_pair's_order": {"agree": 3, "disagree": 0}, "mean_difference": 14.0, "mean_absolute_difference_as_percent_of_the_mean_size": 1.8, "mean_absolute_difference_in_changes_between_members_as_percent_of_their_mean_size": 4.6}, "HSE06 against r²SCAN+rVV10": {"on_each_member's_sign": {"agree": 3, "disagree": 0}, "on_each_pair's_order": {"agree": 3, "disagree": 0}, "mean_difference": 9.97, "mean_absolute_difference_as_percent_of_the_mean_size": 1.3, "mean_absolute_difference_in_changes_between_members_as_percent_of_their_mean_size": 8.5}}}, {"quantity": "the film's gap, in eV", "methods_and_checks": ["Single points, in VASP unless another code is named, on r²SCAN+rVV10 structures that the learned potential PET-MAD searched, at 0 K with static nuclei. One-shot HSE06 is HSE06's energy and levels on r²SCAN+rVV10's orbitals, without self-consistency. The crystals' ionisation energies in HSE06, one-shot or self-consistent, against 9 from photoemission on oxides and GaN: 7% off on average (our mark is 10%), and 3 are too large in size; the changes between them are 71% off (mark 50%), and 24 of 27 go the right way. This missed our marks. A search with twice the effort, from another seed, found a lower form, by over 0.02 J/m², in 3 of 34 films with an ending or moved ions that keep their phase. The largest gain was 0.09 J/m², or 8% of their mean surface energy. The records give the forms so found, but a film with no such start may have missed as much. One-shot gaps are wider than self-consistent ones by 10% in TiO2, 32% in CeO2, and within 5% of them in our other compounds that had both."], "members": [{"member": "HfO2", "note": "It lies on another cut of the crystal than the one that breaks the fewest bonds, on which it ended higher or left its phase. Its cut leaves part of a rumpled layer on each face, so each of its layers here joins parts of two. Like films may lie on either cut, and a difference between them can be mainly due to that. The bare film that its change counts from lies on another cut of the crystal, so that change includes rearranging the film from one cut to the other. Its cut leaves two unlike faces.", "r²SCAN+rVV10": 5.64, "one-shot HSE06": 6.94, "HSE06": 6.84}, {"member": "ZrO2", "note": "It lies on another cut of the crystal than the one that breaks the fewest bonds, on which it ended higher or left its phase. Its cut leaves part of a rumpled layer on each face, so each of its layers here joins parts of two. Like films may lie on either cut, and a difference between them can be mainly due to that. The bare film that its change counts from lies on another cut of the crystal, so that change includes rearranging the film from one cut to the other. Its cut leaves two unlike faces.", "r²SCAN+rVV10": 5.09, "one-shot HSE06": 6.35, "HSE06": 6.26}, {"member": "Hf0.5Zr0.5O2", "note": "It lies on another cut of the crystal than the one that breaks the fewest bonds, on which it ended higher or left its phase. Its cut leaves part of a rumpled layer on each face, so each of its layers here joins parts of two. Like films may lie on either cut, and a difference between them can be mainly due to that. The bare film that its change counts from lies on another cut of the crystal, so that change includes rearranging the film from one cut to the other. Its cut leaves two unlike faces.", "r²SCAN+rVV10": 5.12, "one-shot HSE06": 6.4, "HSE06": 6.3}], "agreement": {"margin": 0.05, "all methods": {"on_each_member's_sign": {"agree": 3, "disagree": 0}, "on_each_pair's_order": {"agree": 2, "disagree": 0, "too_close_to_tell": 1}}, "one-shot HSE06 against r²SCAN+rVV10": {"on_each_member's_sign": {"agree": 3, "disagree": 0}, "on_each_pair's_order": {"agree": 2, "disagree": 0, "too_close_to_tell": 1}, "mean_difference": 1.28, "mean_absolute_difference_as_percent_of_the_mean_size": 24.2, "mean_absolute_difference_in_changes_between_members_as_percent_of_their_mean_size": 7.3}, "HSE06 against r²SCAN+rVV10": {"on_each_member's_sign": {"agree": 3, "disagree": 0}, "on_each_pair's_order": {"agree": 2, "disagree": 0, "too_close_to_tell": 1}, "mean_difference": 1.18, "mean_absolute_difference_as_percent_of_the_mean_size": 22.4, "mean_absolute_difference_in_changes_between_members_as_percent_of_their_mean_size": 5.5}}}, {"quantity": "the crystal's ionisation energy through the film's faces, as their mean, in eV", "methods_and_checks": ["Single points, in VASP unless another code is named, on r²SCAN+rVV10 structures that the learned potential PET-MAD searched, at 0 K with static nuclei. One-shot HSE06 is HSE06's energy and levels on r²SCAN+rVV10's orbitals, without self-consistency. The crystals' ionisation energies in HSE06, one-shot or self-consistent, against 9 from photoemission on oxides and GaN: 7% off on average (our mark is 10%), and 3 are too large in size; the changes between them are 71% off (mark 50%), and 24 of 27 go the right way. This missed our marks. A search with twice the effort, from another seed, found a lower form, by over 0.02 J/m², in 3 of 34 films with an ending or moved ions that keep their phase. The largest gain was 0.09 J/m², or 8% of their mean surface energy. The records give the forms so found, but a film with no such start may have missed as much. One-shot gaps are wider than self-consistent ones by 10% in TiO2, 32% in CeO2, and within 5% of them in our other compounds that had both."], "members": [{"member": "HfO2", "note": "It lies on another cut of the crystal than the one that breaks the fewest bonds, on which it ended higher or left its phase. Its cut leaves part of a rumpled layer on each face, so each of its layers here joins parts of two. Like films may lie on either cut, and a difference between them can be mainly due to that. The bare film that its change counts from lies on another cut of the crystal, so that change includes rearranging the film from one cut to the other. Its cut leaves two unlike faces.", "r²SCAN+rVV10": 10.06, "one-shot HSE06": 10.8, "HSE06": 10.96}, {"member": "ZrO2", "note": "It lies on another cut of the crystal than the one that breaks the fewest bonds, on which it ended higher or left its phase. Its cut leaves part of a rumpled layer on each face, so each of its layers here joins parts of two. Like films may lie on either cut, and a difference between them can be mainly due to that. The bare film that its change counts from lies on another cut of the crystal, so that change includes rearranging the film from one cut to the other. Its cut leaves two unlike faces.", "r²SCAN+rVV10": 9.91, "one-shot HSE06": 10.64, "HSE06": 10.8}, {"member": "Hf0.5Zr0.5O2", "note": "It lies on another cut of the crystal than the one that breaks the fewest bonds, on which it ended higher or left its phase. Its cut leaves part of a rumpled layer on each face, so each of its layers here joins parts of two. Like films may lie on either cut, and a difference between them can be mainly due to that. The bare film that its change counts from lies on another cut of the crystal, so that change includes rearranging the film from one cut to the other. Its cut leaves two unlike faces.", "r²SCAN+rVV10": 9.94, "one-shot HSE06": 10.67, "HSE06": 10.84}], "agreement": {"margin": 0.05, "all methods": {"on_each_member's_sign": {"agree": 3, "disagree": 0}, "on_each_pair's_order": {"agree": 2, "disagree": 0, "too_close_to_tell": 1}}, "one-shot HSE06 against r²SCAN+rVV10": {"on_each_member's_sign": {"agree": 3, "disagree": 0}, "on_each_pair's_order": {"agree": 2, "disagree": 0, "too_close_to_tell": 1}, "mean_difference": 0.733, "mean_absolute_difference_as_percent_of_the_mean_size": 7.4, "mean_absolute_difference_in_changes_between_members_as_percent_of_their_mean_size": 6.7}, "HSE06 against r²SCAN+rVV10": {"on_each_member's_sign": {"agree": 3, "disagree": 0}, "on_each_pair's_order": {"agree": 2, "disagree": 0, "too_close_to_tell": 1}, "mean_difference": 0.897, "mean_absolute_difference_as_percent_of_the_mean_size": 9.0, "mean_absolute_difference_in_changes_between_members_as_percent_of_their_mean_size": 6.7}}}, {"quantity": "the energy of the change from the bare film, against free HF and H2O at 0 K, in eV for each (O replaced by 2 F)", "methods_and_checks": ["Single points, in VASP unless another code is named, on r²SCAN+rVV10 structures that the learned potential PET-MAD searched, at 0 K with static nuclei. One-shot HSE06 is HSE06's energy and levels on r²SCAN+rVV10's orbitals, without self-consistency. It hasn't been checked against measurements. A search with twice the effort, from another seed, found a lower form, by over 0.02 J/m², in 3 of 34 films with an ending or moved ions that keep their phase. The largest gain was 0.09 J/m², or 8% of their mean surface energy. The records give the forms so found, but a film with no such start may have missed as much."], "members": [{"member": "HfO2", "note": "It lies on another cut of the crystal than the one that breaks the fewest bonds, on which it ended higher or left its phase. Its cut leaves part of a rumpled layer on each face, so each of its layers here joins parts of two. Like films may lie on either cut, and a difference between them can be mainly due to that. The bare film that its change counts from lies on another cut of the crystal, so that change includes rearranging the film from one cut to the other. Its cut leaves two unlike faces.", "r²SCAN+rVV10": -1.739, "r²SCAN": -1.685, "PBEsol": -1.472, "LDA": -1.705, "one-shot HSE06": -1.48, "HSE06": -1.48}, {"member": "ZrO2", "note": "It lies on another cut of the crystal than the one that breaks the fewest bonds, on which it ended higher or left its phase. Its cut leaves part of a rumpled layer on each face, so each of its layers here joins parts of two. Like films may lie on either cut, and a difference between them can be mainly due to that. The bare film that its change counts from lies on another cut of the crystal, so that change includes rearranging the film from one cut to the other. Its cut leaves two unlike faces.", "r²SCAN+rVV10": -1.716, "r²SCAN": -1.665, "PBEsol": -1.473, "LDA": -1.701, "one-shot HSE06": -1.492, "HSE06": -1.497}, {"member": "Hf0.5Zr0.5O2", "note": "It lies on another cut of the crystal than the one that breaks the fewest bonds, on which it ended higher or left its phase. Its cut leaves part of a rumpled layer on each face, so each of its layers here joins parts of two. Like films may lie on either cut, and a difference between them can be mainly due to that. The bare film that its change counts from lies on another cut of the crystal, so that change includes rearranging the film from one cut to the other. Its cut leaves two unlike faces.", "r²SCAN+rVV10": -1.731, "r²SCAN": -1.679, "PBEsol": -1.477, "LDA": -1.706, "one-shot HSE06": -1.49, "HSE06": -1.492}], "agreement": {"margin": 0.03, "all methods": {"on_each_member's_sign": {"agree": 3, "disagree": 0}, "on_each_pair's_order": {"agree": 0, "disagree": 0, "too_close_to_tell": 3}}, "r²SCAN against r²SCAN+rVV10": {"on_each_member's_sign": {"agree": 3, "disagree": 0}, "on_each_pair's_order": {"agree": 0, "disagree": 0, "too_close_to_tell": 3}, "mean_difference": 0.0523, "mean_absolute_difference_as_percent_of_the_mean_size": 3.0, "mean_absolute_difference_in_changes_between_members_as_percent_of_their_mean_size": null}, "PBEsol against r²SCAN+rVV10": {"on_each_member's_sign": {"agree": 3, "disagree": 0}, "on_each_pair's_order": {"agree": 0, "disagree": 0, "too_close_to_tell": 3}, "mean_difference": 0.255, "mean_absolute_difference_as_percent_of_the_mean_size": 14.7, "mean_absolute_difference_in_changes_between_members_as_percent_of_their_mean_size": null}, "LDA against r²SCAN+rVV10": {"on_each_member's_sign": {"agree": 3, "disagree": 0}, "on_each_pair's_order": {"agree": 0, "disagree": 0, "too_close_to_tell": 3}, "mean_difference": 0.0247, "mean_absolute_difference_as_percent_of_the_mean_size": 1.4, "mean_absolute_difference_in_changes_between_members_as_percent_of_their_mean_size": null}, "one-shot HSE06 against r²SCAN+rVV10": {"on_each_member's_sign": {"agree": 3, "disagree": 0}, "on_each_pair's_order": {"agree": 0, "disagree": 0, "too_close_to_tell": 3}, "mean_difference": 0.241, "mean_absolute_difference_as_percent_of_the_mean_size": 14.0, "mean_absolute_difference_in_changes_between_members_as_percent_of_their_mean_size": null}, "HSE06 against r²SCAN+rVV10": {"on_each_member's_sign": {"agree": 3, "disagree": 0}, "on_each_pair's_order": {"agree": 0, "disagree": 0, "too_close_to_tell": 3}, "mean_difference": 0.239, "mean_absolute_difference_as_percent_of_the_mean_size": 13.8, "mean_absolute_difference_in_changes_between_members_as_percent_of_their_mean_size": null}}}, {"quantity": "the mean surface stress, in N/m", "methods_and_checks": ["Single points, in VASP unless another code is named, on r²SCAN+rVV10 structures that the learned potential PET-MAD searched, at 0 K with static nuclei. One-shot HSE06 is HSE06's energy and levels on r²SCAN+rVV10's orbitals, without self-consistency. It hasn't been checked against measurements. A search with twice the effort, from another seed, found a lower form, by over 0.02 J/m², in 3 of 34 films with an ending or moved ions that keep their phase. The largest gain was 0.09 J/m², or 8% of their mean surface energy. The records give the forms so found, but a film with no such start may have missed as much."], "members": [{"member": "HfO2", "note": "It lies on another cut of the crystal than the one that breaks the fewest bonds, on which it ended higher or left its phase. Its cut leaves part of a rumpled layer on each face, so each of its layers here joins parts of two. Like films may lie on either cut, and a difference between them can be mainly due to that. The bare film that its change counts from lies on another cut of the crystal, so that change includes rearranging the film from one cut to the other. Its cut leaves two unlike faces.", "r²SCAN+rVV10": 0.12}, {"member": "ZrO2", "note": "It lies on another cut of the crystal than the one that breaks the fewest bonds, on which it ended higher or left its phase. Its cut leaves part of a rumpled layer on each face, so each of its layers here joins parts of two. Like films may lie on either cut, and a difference between them can be mainly due to that. The bare film that its change counts from lies on another cut of the crystal, so that change includes rearranging the film from one cut to the other. Its cut leaves two unlike faces.", "r²SCAN+rVV10": 0.15}, {"member": "Hf0.5Zr0.5O2", "note": "It lies on another cut of the crystal than the one that breaks the fewest bonds, on which it ended higher or left its phase. Its cut leaves part of a rumpled layer on each face, so each of its layers here joins parts of two. Like films may lie on either cut, and a difference between them can be mainly due to that. The bare film that its change counts from lies on another cut of the crystal, so that change includes rearranging the film from one cut to the other. Its cut leaves two unlike faces.", "r²SCAN+rVV10": 0.21}]}]}